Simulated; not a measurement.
{"formula": "Re2P", "space_group": "Pnma", "property": "the elastic constants, and the bulk, shear and Young's moduli", "method": {"name": "small strains, starting from the crystal as relaxed in vdW-DF3-opt2", "program": "VASP 6.6.1", "run_in": "vdW-DF3-opt2", "as_run": ["VASP strained the relaxed crystal, in vdW-DF3-opt2."], "in_general": "The cell is strained slightly along each independent direction, its atoms are relaxed, and the elastic constants are read from the stresses, in the ground state's own method and magnetic order. The moduli are Hill's means for a dense polycrystal at 0 K. They say how a perfect crystal gives at first, and nothing of when it yields or breaks. Our DFT code, VASP or ABINIT gives the forces and stresses, and our own scripts fit the constants to them. Outside our DFT code they also relax the atoms, and they correct VASP's stress for its cutoff."}, "notes": ["VASP strained the relaxed crystal, in vdW-DF3-opt2."], "structure": {"cell": {"a": 5.551, "b": 2.947, "c": 10.07}, "sites": [["Re", "4c", 0.1461, 0.25, 0.2134], ["Re", "4c", 0.1737, 0.25, 0.9352], ["P", "4c", 0.0971, 0.25, 0.6023]], "relaxed_in": "vdW-DF3-opt2", "starting_structure": "a measured one from the Crystallography Open Database"}, "values": {"bulk_modulus_in_GPa": 308, "shear_modulus_in_GPa": 189, "Young's_modulus_in_GPa": 470}, "notes_on_the_results": {"notes": ["Elastic constants in GPa (atoms relaxed under strains of about 2%, x along a and y in the plane of a and b): C₁₁ = 644, C₁₂ = 208, C₁₃ = 195, C₂₂ = 511, C₂₃ = 160, C₃₃ = 513, C₄₄ = 213, C₅₅ = 187, C₆₆ = 179.", "A polycrystal, by Hill's mean: bulk modulus 308 GPa, shear modulus 189 GPa, Young's modulus 470 GPa, Poisson's ratio 0.25."]}, "run_times": {"this_calculation": ["The learned potential PET-OMat, finite-difference Hessian to precondition DFT's relaxation, 6 runs (12 atoms): 9 to 10 s each on 4 vCPUs (AMD EPYC), summing to 55 s.", "VASP, vdW-DF3-opt2 relaxation in a fixed cell for the elastic constants, 6 runs (12 atoms, 1,320 k-points): from 30 min to 39 min (both of those: 4 steps) on 16 vCPUs, summing to 3.3 h.", "Together these used 52 vCPU-hours."]}}